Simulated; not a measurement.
{"formula": "ErOs2", "space_group": "P6_3/mmc", "property": "orbital make-up of the electronic states", "method": {"name": "r²SCAN, with Löwdin's projections of the states", "program": "our DFT code", "known_error": "In our tests on 61 crystals, our DFT code and VASP agreed within 0.05 eV on a centre and 1 point on a share nine times in ten, but another choice of orbitals often changes a share by 10 to 60% of itself, and typically moves a centre by 0.1 eV, or by 0.3 for an early metal's d and 0.7 for a metal's p."}, "notes": ["Our DFT code projects the states on free atoms' orbitals, made orthogonal by Löwdin's method, and our own script averages over energy, so counts and shares are approximate.", "A shell's centre is the mean energy of the middle 80% of its filled states, over all its element's atoms, and its marks are the means around their 10% and 90% points. Its count includes its share of the bonds, so a formally empty shell has one too.", "Energies are from the Fermi level, and states are counted down to −12 eV, or −17 for Er 5d. A shell may have gaps between its marks, so its centre is a mean and needn't be a level. Weight in a distant band can pull a mark far out, and the centre too.", "Densities of states are of both spins, and are converged to about 5%, except beside narrow peaks and in dips. Those at the Fermi level are averaged over about 0.1 eV, so beside a steep edge they take in its tail.", "The rest of the states lies in shells that aren't named, such as most elements' outer s, or in no orbital, as between the atoms. Most metals' empty p shells aren't projected on, so their neighbours' counts and shares take in part of that weight.", "The d shell of Er is wide enough to take in part of the neighbours' states, so its weight in the filled states and at the Fermi level can be too high.", "These states are calculated without spin–orbit coupling, which would split Os 5d.", "The remaining notes are on the crystal's structure and ground state.", "Er is calculated as trivalent, with its 4f electrons held in the core, so their moment and levels are left out. Its PAW file is pslibrary's, regenerated with an added f projector that was set by agreement with VASP.", "The ground state's values with spin–orbit coupling are our DFT code's without it, plus the changes that VASP finds in r²SCAN, since our DFT code can't add it with our PAW files that hold 4f electrons in the core."], "values": {"filled_shells": {"Er 5d": {"electrons_per_atom": 2.2, "centre_eV": -2.78, "lower_mark_eV": -5.5, "upper_mark_eV": -0.6}, "Os 5d": {"electrons_per_atom": 6.9, "centre_eV": -3.09, "lower_mark_eV": -5.3, "upper_mark_eV": -0.7}}, "states_at_the_fermi_level_per_eV_per_atom": 1.01, "mean_states_per_eV_per_atom_in_ranges_from_the_fermi_level": {"−1.5 to 0 eV": 0.82, "−0.3 to 0 eV": 0.9, "0 to 0.3 eV": 0.84, "0 to 1.5 eV": 0.74}, "shares_at_the_fermi_level_percent": {"Os 5d": 79, "Er 5d": 14, "the rest": 7}, "states_at_the_fermi_level_per_eV_per_atom_of_its_element": {"Er 5d": 0.42, "Os 5d": 1.2}}, "structure": {"cell": {"a": 5.255, "c": 8.803}, "sites": [["Er", "4f", "1/3", "2/3", 0.0657], ["Os", "2a", 0, 0, 0], ["Os", "6h", 0.8281, 0.6562, 0.25]], "relaxed_in": "r²SCAN", "starting_structure": "a calculated one from the Materials Project"}, "ground_state": {"method": "r²SCAN", "program": "our DFT code", "energy_above_hull_meV_per_atom": 0, "magnetic_order_without_4f_moments": "none"}, "notes_on_the_results": {"notes": ["Within 1.5 eV of the Fermi level the density of states, per eV and atom and averaged over about 0.1 eV, is highest (1.58) at the upper end of that range. Within 1.5 eV of the Fermi level it is lowest (0.30) at +0.95 eV."]}, "run_times": {"this_property": ["Our DFT code, r²SCAN single point with density of states (12 atoms, 256 k-points, 1,800-point k-mesh for the density of states): 18 s on 16 vCPUs (AMD EPYC)."]}}